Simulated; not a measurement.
{"formula": "V2Mo4Al3C3", "space_group": "C2/c", "property": "orbital make-up of the electronic states", "method": {"name": "r²SCAN, with Löwdin's projections of the states", "program": "our DFT code", "known_error": "In our tests on 61 crystals, our DFT code and VASP agreed within 0.05 eV on a centre and 1 point on a share nine times in ten, but another choice of orbitals often changes a share by 10 to 60% of itself, and typically moves a centre by 0.1 eV, or by 0.3 for an early metal's d and 0.7 for a metal's p."}, "notes": ["Our DFT code projects the states on free atoms' orbitals, made orthogonal by Löwdin's method, and our own script averages over energy, so counts and shares are approximate.", "A shell's centre is the mean energy of the middle 80% of its filled states, over all its element's atoms, and its marks are the means around their 10% and 90% points. Its count includes its share of the bonds, so a formally empty shell has one too.", "Energies are from the Fermi level, and states are counted down to −17 eV. A shell may have gaps between its marks, so its centre is a mean and needn't be a level. Weight in a distant band can pull a mark far out, and the centre too.", "Densities of states are of both spins, and are converged to about 5%, except beside narrow peaks and in dips. Those at the Fermi level are averaged over about 0.1 eV, so beside a steep edge they take in its tail.", "The rest of the states lies in shells that aren't named, such as most elements' outer s, or in no orbital, as between the atoms. Most metals' empty p shells aren't projected on, so their neighbours' counts and shares take in part of that weight."], "values": {"filled_shells": {"V 3d": {"electrons_per_atom": 3.9, "centre_eV": -2.65, "lower_mark_eV": -6.5, "upper_mark_eV": -0.4}, "Mo 4d": {"electrons_per_atom": 5.2, "centre_eV": -3.49, "lower_mark_eV": -7.7, "upper_mark_eV": -0.6}, "Al 3p": {"electrons_per_atom": 2.2, "centre_eV": -3.64, "lower_mark_eV": -7.4, "upper_mark_eV": -1.6}, "C 2p": {"electrons_per_atom": 3.1, "centre_eV": -5.39, "lower_mark_eV": -6.9, "upper_mark_eV": -3.5}}, "states_at_the_fermi_level_per_eV_per_atom": 0.69, "mean_states_per_eV_per_atom_in_ranges_from_the_fermi_level": {"−1.5 to 0 eV": 0.42, "−0.3 to 0 eV": 0.57, "0 to 0.3 eV": 0.52, "0 to 1.5 eV": 0.75}, "shares_at_the_fermi_level_percent": {"Mo 4d": 56, "V 3d": 35, "Al 3p": 4, "C 2p": 2, "the rest": 2}, "states_at_the_fermi_level_per_eV_per_atom_of_its_element": {"V 3d": 1.44, "Mo 4d": 1.16, "Al 3p": 0.11, "C 2p": 0.059}}, "structure": {"cell": {"a": 8.933, "b": 5.16, "c": 13.622, "beta": 102.59}, "sites": [["V", "8f", 0.0563, 0.0843, 0.9155], ["Mo", "8f", 0.1131, 0.4193, 0.0894], ["Mo", "8f", 0.219, 0.4156, 0.4106], ["Al", "4e", 0, 0.592, 0.25], ["Al", "8f", 0.1626, 0.0797, 0.2496], ["C", "4c", 0.25, 0.25, 0], ["C", "8f", 0.0799, 0.2396, 0.5]], "relaxed_in": "r²SCAN", "starting_structure": "a calculated one from the Open Quantum Materials Database"}, "ground_state": {"method": "r²SCAN", "program": "our DFT code", "energy_above_hull_meV_per_atom": 73, "magnetic_order": "none"}, "notes_on_the_results": {"notes": ["Within 1.5 eV of the Fermi level the density of states, per eV and atom and averaged over about 0.1 eV, is highest (1.16) at +1.30 eV. Within 1.5 eV of the Fermi level it is lowest (0.31) at −1.35 eV."]}, "run_times": {"this_property": ["Our DFT code, r²SCAN single point with density of states (24 atoms, 192 k-points, 1,125-point k-mesh for the density of states): 85 s on 16 vCPUs (AMD EPYC)."]}}